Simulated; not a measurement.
{"formula": "Sc2PuCl6", "space_group": "C2/m", "property": "one free layer's structure and bands, and the energy to peel it off the crystal", "method": {"name": "r²SCAN+rVV10, with HSE06 for the gap that is marked so", "program": "dft", "known_error": "Layers with moments or a Hubbard U are all but untested against measurement, and in our tests of r²SCAN+rVV10 on others its exfoliation energies lay within the wide scatter of measurements for three crystals and 35% under the one measurement for a fourth, the gaps of 11 monolayers were on average a fifth narrower than tunnelling spectra give on a substrate (which itself narrows them), and the ionisation energies of three dichalcogenides were within 0.15 eV of the usual values on a substrate, so that with the narrow gaps their affinities came out 0.4 to 0.6 eV too large, while wide-gap BN's ionisation energy was 1.5 eV too small. Those tests were all without HSE06."}, "notes": ["The gap is called direct or indirect in the zone of the layer's magnetic cell.", "X lies along the layer's a, and Y along its b.", "Here k is in the reciprocal vectors of the layer's cell.", "The f electrons may fill other orbitals in each run in HSE06 or with spin–orbit coupling, which isn't checked, so those gaps are less sure.", "The layer's other figures leave out spin–orbit coupling.", "The free layer keeps the order of spins that it has within the crystal, and no other was tried.", "The shortest contact between the crystal's layers is Cl–Cl.", "The layer was relaxed with about 14 Å of vacuum between its images, keeping its symmetry, and wasn't tested for distortions or unstable vibrations. Its cell is converged to about 0.3% by its stress, with any steps made between relaxations in fixed cells.", "The space group and the ground state are the bulk crystal's, as are the sizes of the errors in the later notes, though their warnings about the method hold for the layer too.", "The remaining notes are on the crystal's structure and ground state.", "A partly filled 5f shell has several states in r²SCAN, and a calculation can end in one that is up to 0.1 eV per atom above the lowest, with another gap and another ranking of the magnetic orders.", "r²SCAN puts the filled 5f levels of plutonium too high and the empty ones too low, so the real gap may be much wider than r²SCAN's, as it was by 1.5 to 2 eV in our tests of three dioxides.", "r²SCAN+rVV10 can choose the wrong magnetic order, or give one to a crystal that really has none."], "caution": "Some of these results are doubtful; see the notes after them.", "values": {"exfoliation_energy_meV_per_Å2": 11.8, "exfoliation_energy_meV_per_atom": 44, "exfoliation_energy_from_a_better_stacking_meV_per_Å2": 13.4, "layer_band_gap_eV": 0.51, "layer_gap_is_direct": null, "layer_least_direct_gap_eV": 0.52, "layer_least_direct_gap_at": "Y", "layer_band_gap_hse06_eV": 0.77, "layer_band_gap_with_spin_orbit_eV": 0.54, "layer_ionisation_energy_eV": 4.59, "layer_electron_affinity_eV": 4.08, "layer_magnetic_order": "antiferromagnetic", "layer_thickness_between_outermost_nuclei_Å": 3.71, "layer_strain_when_freed_percent": 0.0, "layer_spacing_in_the_crystal_Å": 6.49, "shortest_contact_between_layers_Å": 3.44}, "structure": {"free_layer": {"layer_group_in_its_standard_setting": "c2/m11", "cell": {"a": 3.59, "b": 18.712, "gamma": 90.0}, "columns": ["element", "x", "y", "height_Å", "moment_within_its_sphere_μB"], "atoms": [["Sc", 0.0, 0.846, -0.01, 0.47], ["Sc", 0.5, 0.346, -0.01, -0.47], ["Sc", 0.0, 0.154, 0.01, 0.47], ["Sc", 0.5, 0.654, 0.01, -0.47], ["Pu", 0.0, 0.5, 0.0, -5.2], ["Pu", 0.5, 0.0, 0.0, 5.2], ["Cl", 0.0, 0.062, -1.855, 0.01], ["Cl", 0.5, 0.562, -1.855, -0.01], ["Cl", 0.0, 0.3798, -1.745, -0.02], ["Cl", 0.5, 0.8798, -1.745, 0.02], ["Cl", 0.0, 0.7217, -1.348, -0.01], ["Cl", 0.5, 0.2217, -1.348, 0.01], ["Cl", 0.0, 0.2783, 1.348, -0.01], ["Cl", 0.5, 0.7783, 1.348, 0.01], ["Cl", 0.0, 0.6202, 1.745, -0.02], ["Cl", 0.5, 0.1202, 1.745, 0.02], ["Cl", 0.0, 0.938, 1.855, 0.01], ["Cl", 0.5, 0.438, 1.855, -0.01]], "relaxed_in": "r²SCAN+rVV10"}, "bulk_crystal": {"cell": {"a": 14.366, "b": 3.59, "c": 9.028, "beta": 110.57}, "sites": [["Sc", "4i", 0.3465, 0, 0.6909], ["Pu", "2a", 0, 0, 0], ["Cl", "4i", 0.0293, 0, 0.3275], ["Cl", "4i", 0.2921, 0, 0.3745], ["Cl", "4i", 0.3439, 0, 0.97]], "relaxed_in": "r²SCAN+rVV10", "starting_structure": "a calculated one from the Alexandria database"}}, "ground_state": {"method": "r²SCAN+rVV10", "program": "dft", "energy_above_hull_meV_per_atom": 58, "magnetic_order": "antiferromagnetic"}, "notes_on_the_results": {"notes": ["By an estimate from runs of rigid layers, the crystal would gain 1.6 meV/Å² by sliding its layers to another stacking.", "The layer's gap comes out indirect, with its valence top at a point near k = (0.07, 0.5) and its conduction bottom at Y, but by under 0.1 eV, too little for the method to settle.", "In HSE06, by the DFT code, at the same positions and without spin–orbit coupling, the layer's gap is 0.77 eV. The crystal's gap in HSE06 is 0.63 eV.", "In the DFT code's r²SCAN+rVV10, the layer's gap is 0.54 eV with spin–orbit coupling and 0.51 eV without. The gaps alone don't show whether it has inverted the bands. The run with the coupling was started with the spins along the layer's normal.", "The cell given is the layer's magnetic one, with 2 times the area of its chemical cell.", "The layer keeps about the crystal's gap, which suggests that its f electrons fill the same orbitals. If they don't, the exfoliation energy may be far off.", "The remaining notes are on the crystal's structure and ground state.", "The ground state's moments on plutonium are the spins alone, without the orbital moments that spin–orbit coupling brings. The real moments on plutonium, and their order, may be quite different, or they may vanish."]}, "run_times": {"this_property": ["r²SCAN+rVV10 single point, 12 runs (18 atoms, spin-polarised): from 42 s to 1.9 min (both of those: 108 k-points) on 16 vCPUs, summing to 16 min.", "r²SCAN+rVV10 relaxation in a fixed cell, 3 runs (18 atoms, 18 k-points, spin-polarised, cell with vacuum): from 3.8 min (4 steps) to 5.0 min (5 steps) on 16 vCPUs (Intel Xeon), summing to 13 min.", "r²SCAN+rVV10 single point with band energies, 5 runs (18 atoms, spin-polarised): from 60 s to 2.9 min (both of those: 18 k-points, bands at 41 k-points, cell with vacuum) on 16 vCPUs, summing to 11 min.", "HSE06 single point with band energies, 3 runs (18 atoms, spin-polarised): from 10 min (24 k-points, bands at 5 k-points) to 42 min (5 k-points, bands at 8 k-points, cell with vacuum) on 32 vCPUs (Intel Xeon), summing to 68 min.", "HSE06 single point with band energies (18 atoms, 24 k-points, bands at 5 k-points, spin-polarised): 20 min on 16 vCPUs (AMD EPYC).", "PBEsol+U single point, 4 runs (18 atoms, spin-polarised): from 17 s (12 k-points) to 6.6 min (4 k-points, cell with vacuum) on 4 vCPUs, summing to 8.8 min.", "PBEsol+U search for the lowest filling of the orbitals, 2 runs (18 atoms, spin-polarised, light settings): 42 s (12 k-points) and 90 s (4 k-points, cell with vacuum) on 4 vCPUs.", "r²SCAN+rVV10+SOC single point with band energies, 2 runs (18 atoms, 10 k-points): 9.8 min (bands at 13 k-points) and 72 min (with a search for the band edges over many further k-points) on 16 vCPUs (Intel Xeon).", "Together these used 75 vCPU-hours."]}}